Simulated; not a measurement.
{"formula": "Bi3Ga5O12", "space_group": "Ia-3d", "property": "band gap", "method": {"name": "HSE06, without phonons or spin–orbit coupling, but for the values that name the coupling", "program": "dft", "known_error": "In our tests on 56 compounds of Tl, Pb or Bi, HSE06 without spin–orbit coupling missed the measured gap by 0.5 eV on average, and was usually too wide."}, "notes": ["HSE06's band edges were sought on its k-mesh, at points where the ground state's bands lie at or near their edges, and where its own levels pointed to a narrower gap. So a place that symmetry doesn't fix is usually taken from those bands, and is only rough.", "The change that spin–orbit coupling makes to the gap is from HSE06 made self-consistent with it.", "HSE06's band edges weren't searched for again with the coupling, so its gap with that may really be narrower.", "In our tests on 16 gaps under 4 eV, HSE06 with the coupling was 0.2 eV narrower than measured on average, and it can be 1 eV narrower in an ionic crystal.", "Coordinates of k are in the reciprocal axes of the conventional cell."], "caution": "The crystal's structure or ground state is in some doubt; see the notes after the results.", "structure": {"cell": {"a": 12.534}, "sites": [["Bi", "24c", 0.125, 0, 0.25], ["Ga", "16a", 0, 0, 0], ["Ga", "24d", 0.375, 0, 0.25], ["O", "96h", 0.0311, 0.0514, 0.6478]], "relaxed_in": "r²SCAN", "starting_structure": "a calculated one from the Alexandria database"}, "values": {"band_gap_eV": 4.41, "gap_type": "indirect", "valence_top_at": "Γ", "conduction_bottom_at": "P", "least_direct_gap_eV": 4.56, "least_direct_gap_at": "near k = (0.36, 0.04, 0)", "band_gap_with_spin_orbit_eV": 3.78, "least_direct_gap_with_spin_orbit_eV": 3.94}, "ground_state": {"method": "r²SCAN", "program": "dft", "energy_above_hull_meV_per_atom": 25, "band_gap_eV": 3.65, "band_gap_with_spin_orbit_eV": 3.06, "magnetic_order": "none"}, "notes_on_the_results": {"notes": ["The remaining notes are on the crystal's structure and ground state.", "The ground state's band edges weren't searched for again with spin–orbit coupling, so its gap with that may be too wide."]}, "run_times": {"this_property": ["HSE06 single point with band energies, 2 runs (80 atoms, 2×2×2 k-mesh): 65 s (bands at 2 k-points) and 68 s (bands at 3 k-points) on 32 vCPUs (AMD EPYC).", "HSE06+SOC single point with band energies (80 atoms, 2×2×2 k-mesh, bands at 3 k-points): 12 min on 32 vCPUs (AMD EPYC).", "Together these used 7.8 vCPU-hours."]}}